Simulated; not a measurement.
{"formula": "BaBiRuO6", "space_group": "P312", "property": "electronic permittivity and Born charges", "method": {"name": "HSE06 perturbation theory, with the ions held, on the structure from r²SCAN, in its magnetic order and averaged over that order's domains", "program": "dft", "known_error": "In our tests of HSE06 on 15 magnetic insulators, beside four in which it gave no value or didn't finish, the electronic permittivity was typically 6% from the measured one, and no crystal's mean error was much over 10%, except in two compounds of Eu, whose values were 20 and 51% too high, but no tested crystal had a moment on a 4d or 5d metal."}, "notes": ["The indices and the reflectance, at normal incidence, hold well below the gap and above the vibrations, and the polarisability is by Clausius and Mossotti's relation. A single permittivity is a mean over directions, and the single index and the reflectance follow from the mean electronic permittivity. The principal indices are listed lowest first, and the birefringence is their spread.", "Tensors have x along a and y in the plane of a and b, and a Born tensor is that of the atom at its site's listed position, with a row for each direction of the field.", "The structure's stability wasn't tested in HSE06.", "The values leave out spin–orbit coupling.", "The remaining notes are on the crystal's structure and ground state.", "The magnetic orders were compared without spin–orbit coupling, which is strong on Ru, and can change which is lowest.", "r²SCAN can choose the wrong magnetic order, or give one to a crystal that really has none."], "caution": "Some of these results are doubtful; see the notes after them.", "values": {"electronic_permittivity": 5.04, "refractive_index": 2.24, "principal_refractive_indices": [1.82, 2.428, 2.428], "birefringence": 0.608, "reflectance_below_the_gap": 0.147, "electronic_polarisability_Å3_per_formula_unit": 20.1, "electronic_permittivity_tensor": [[5.9, 0, 0], [0, 5.9, 0], [0, 0, 3.31]], "born_charges_e": [{"site": "Ba", "mean": 2.99, "tensor": [[2.56, 0, 0], [0, 2.56, 0], [0, 0, 3.83]]}, {"site": "Bi", "mean": 4.87, "tensor": [[6.4, 0, 0], [0, 6.4, 0], [0, 0, 1.81]]}, {"site": "Ru", "mean": 5.16, "tensor": [[6.15, 0, 0], [0, 6.15, 0], [0, 0, 3.18]]}, {"site": "O", "mean": -2.17, "tensor": [[-1.6, -0.62, 0.43], [-0.48, -3.44, 0.77], [0.6, 0.47, -1.47]]}]}, "structure": {"cell": {"a": 5.432, "c": 5.736}, "sites": [["Ba", "1a", 0, 0, 0], ["Bi", "1d", "1/3", "2/3", 0.5], ["Ru", "1f", "2/3", "1/3", 0.5], ["O", "6l", 0.3918, 0.0242, 0.6959]], "relaxed_in": "r²SCAN", "starting_structure": "a calculated one from the Alexandria database"}, "ground_state": {"method": "r²SCAN", "program": "dft", "energy_above_hull_meV_per_atom": 12, "magnetic_order": "antiferromagnetic"}, "notes_on_the_results": {"notes": ["Where the gap without exact exchange is narrow or closed, as it is here, HSE06's electronic permittivity can be far off. In our test on PbS, as HSE06 relaxed it, it was 24% too low.", "The remaining notes are on the crystal's structure and ground state.", "A non-collinear magnetic order, of which none was calculated, is likely to be lower.", "In its magnetic order, a distortion shifts atoms by up to 0.01 Å, which is averaged out in the structure that is given.", "Without a U, the gap in r²SCAN of a compound with moments on an open d shell can be several times too narrow."]}, "run_times": {"this_property": ["HSE06 single point (36 atoms, 16 k-points, spin-polarised): 1.8 min on 16 vCPUs (Intel Xeon).", "HSE06 DFPT permittivity and Born charges with their ground state (36 atoms, 16 k-points, further k-points of its own for the field's response, spin-polarised): 28 min on 32 vCPUs (Intel Xeon).", "Together these used 16 vCPU-hours."]}}